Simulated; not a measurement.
{"title": "CCl₄ breaking its C–Cl bond, on bare TaC(100)", "sort": "an etchant's dissociation", "process": "chemical etching, by neutral molecules or atoms in a vacuum, with no ions, light or solvent", "equation": "the surface + CCl₄(g) → CCl₃ (on 2 Ta) + Cl (on 1 Ta), where the CCl₃ is held only through its Cl, with no bond from its C to the surface", "notation": "A star marks an atom that is bound to the rest of the solid, a dot a dangling bond, and (g) one molecule or atom in the gas.", "surface": "bare TaC(100).", "molecules": ["CCl₄, carbon tetrachloride"], "series": [{"series": "A molecule breaks one of its bonds on a bare surface (the surface: bare TaC(100))", "what_changes": "the etchant", "here": "CCl₄"}, {"series": "A molecule breaks one of its bonds on a bare surface (the etchant: CCl₄)", "what_changes": "the surface and its site", "here": "bare TaC(100)"}], "method": {"slab": "The slab was cut from the bulk crystal, with 4 atomic layers. The lowest 2 are held at the bulk's places. For this record DFT relaxed all but the 52 held atoms of the slab's 104 (Ta₅₂C₅₂), in a periodic cell of 11.35 by 11.35 Å at 90° (1.29 nm²) that is 25 Å high.", "dft": "Plane-wave PAW DFT, with a cutoff of 510 eV (around which the plane waves fade out), a 4×4 mesh of k-points shifted from Γ by 0.5 and 0.5 of a step, Gaussian smearing of 0.2 eV and a dipole correction. Each gas is one molecule in a box, at the same cutoff. Structures were converged on r²SCAN+rVV10's own forces, to 0.03 eV/Å unless a doubt says otherwise, by our optimiser, in which a learned potential only chooses the next point. Each energy is then a single point with a search for lower electronic states, magnetic ones included. The values in rev-vdW-DF2 and RPBE are such single points on r²SCAN+rVV10's structures, and not those methods' own minima or saddles. RPBE has no dispersion term, so can put a state that dispersion binds, as it does a large adsorbed molecule, far too high.", "search": "Paths were searched with the potential PET-MAD (PET-MAD-S 1.6, learned from r²SCAN without spin), with D3(BJ) added. From 3 choices of reacting atoms it relaxed 112 poses with the bonds half made, tried to climb from 16 of them to saddles, and drove the bonds from 10 other starts, and found 20 paths, repeats included. The choices were of these sorts: with only Cl drawn to Ta; with Cl drawn to Ta and C to C; with Cl drawn to Ta and C to Ta. 2 of the lowest paths were then tried in DFT. The record gives one that runs downhill from the gas if there is one, and otherwise the lowest, preferring those without side reactions. A lower path, or another reaction altogether, may exist. Any barrier between the gas and the path's start wasn't searched for in DFT. Beside those counts, a second search from 35 new starts, with another learned potential, offered DFT one further path. The lowest product was sought from poses of the whole gas, and then by 569 relaxations in another learned potential, with the fragments set down at random sites or as in like cases' products. DFT relaxed 3 of the forms that those searches gave. The times that are listed leave out those searches' runs on the potentials.", "zero_point_terms": "They are harmonic, from the vibrations of 11 atoms at and around the reacting bonds, with all the others held.", "warnings": "The optimiser's points go through the program's interface for dynamics, which can warn of a trajectory's energy whenever the search jumps to an unrelated structure. A real change of electronic state at a given structure shows against its single point, and is then listed as a doubt."}, "known_errors": ["This sort of step hasn't been checked against measurements. Where 17 saddles from the same search were set against experiments, mostly for small molecules on silicon and metals, r²SCAN+rVV10's energy from the gas was off by 0.38 eV on average (70% of their mean size), and too low in 16. In a related check of 14 measured bonds of H, O, Cl and I atoms to metals, r²SCAN+rVV10 overbound by a mean 12% (28% in the four with a halogen), where RPBE erred by 5%.", "In a random 44 steps with a whole barrier, a harder search from another seed moved that by a mean 0.04 eV (3%), and lowered no highest saddle by over 0.05 eV, but in two it found only a barrier 0.3 or 0.5 eV (5 or 48%) higher. Of eight with a partial or stray path, it lowered one by 1.05 eV (75% of those barriers' mean). Of 11 with no barrier, it gave a saddle in one. ", "Energies are electronic ones, extrapolated to no smearing, with no zero-point, thermal or entropy terms and no spin–orbit coupling. They hold for this slab and coverage, and the slab's size wasn't varied for this case."], "doubts": ["Some of these results are doubtful; see the notes after them."], "reacting_bonds": {"mechanism_searched": "One C–Cl bond parts. The halves were drawn towards open atoms of the surface, but are free to end anywhere, or to part further.", "site_and_mechanism": "with only Cl drawn to Ta", "bonds_to_break": ["Cl106–C105"], "pairs_that_the_search_drew_together": ["Ta79–Cl106"]}, "outcome": "No barrier was found along this path. DFT followed it downhill to the reacted state. It starts 0.32 eV below the reactants apart, with the gas's nearest atom 4.1 Å from one of the surface's. The lowest product found with no other bond of the gas parted is CCl₃ (on 3 Ta) + Cl (on 1 Ta). At another site the product's fragments didn't hold, but parted further as DFT relaxed them, for a reaction energy of -4.80 eV in r²SCAN+rVV10.", "values": [{"quantity": "barrier from the path's start to its end", "definition": "No saddle was found, in r²SCAN+rVV10. The other methods didn't test that.", "eV": {"r²SCAN+rVV10": 0.0}}, {"quantity": "reaction energy", "definition": "The energy of the path's end less that of the reactants apart. It's negative where the step releases energy. The product is the minimum in which this path ends, and may not be the lowest.", "eV": {"r²SCAN+rVV10": -2.83, "rev-vdW-DF2": -2.42, "RPBE": -1.41}, "agreement": "The slab's 2 methods with dispersion agree on the sign, and span 0.41 eV, or 14% of r²SCAN+rVV10's value. RPBE, without dispersion, has the same sign as r²SCAN+rVV10.", "zero_point_term_to_add_eV": {"r²SCAN+rVV10": -0.04}}, {"quantity": "reaction energy to the lowest product found", "definition": "The energy of the same bond's splitting, to the lowest product of a separate search over sites and conformers, which a learned potential proposed and DFT relaxed. No path to that product was calculated. This case's series take this value. In it C105 is bonded to Cl108, Cl107, Cl109 and Ta79; Cl106 is bonded to Ta87.", "eV": {"r²SCAN+rVV10": -4.04, "rev-vdW-DF2": -3.6, "RPBE": -2.46}, "agreement": "The slab's 2 methods with dispersion agree on the sign, and span 0.44 eV, or 11% of r²SCAN+rVV10's value. RPBE, without dispersion, has the same sign as r²SCAN+rVV10."}], "states": {"about": "All of these are r²SCAN+rVV10's, unless a key names another method. An atom's number is its place in the cell, and a bonded neighbour is any atom within about 1.3 times the sum of the covalent radii, which at a saddle can be a mere contact. Energies count from the surface before the step, with any arriving gas far away. Where a molecule has no bound empty level, its LUMO is a state of its box. A d band's centre is taken from 10 eV below the Fermi level to 5 eV above. The dipole is the whole cell's, and is positive where its positive end is on top.", "in_order": [{"state": "the surface before the step", "is": "a minimum", "bonded_neighbours_Å": {"Ta79": "C66 2.07, C104 2.23, C101 2.23, C92 2.23, C102 2.23"}, "bader_charges_e": {"Ta79": 1.97}, "work_function_eV": 3.61, "d_band_centres_from_the_fermi_level_eV": {"Ta79": 0.15}, "dipole_e_Å": -0.22}, {"state": "the arriving gas", "is": "a molecule of CCl₄", "lengths_Å": {"Cl106–C105": 1.77}, "bonded_neighbours_Å": {"C105": "Cl107 1.77, Cl108 1.77, Cl106 1.77, Cl109 1.77", "Cl106": "C105 1.77"}, "bader_charges_e": {"C105": 0.54, "Cl106": -0.13}, "homo_lumo_gap_eV": {"r²SCAN+rVV10": 5.31}}, {"state": "the path's start", "is": "no minimum, but the point from which DFT's free relaxation began, as the potential's search placed it", "energy_eV": -0.32, "lengths_Å": {"Cl106–C105": 1.78, "Ta79–Cl106": 4.07}}, {"state": "the path's end", "is": "a minimum", "energy_eV": -2.83, "lengths_Å": {"Cl106–C105": 3.06, "Ta79–Cl106": 2.38}, "bonded_neighbours_Å": {"Ta79": "C104 2.23, C92 2.24, C102 2.24, C101 2.24, C66 2.28, Cl106 2.38", "C105": "Cl109 1.75, Cl108 2.05, Cl107 2.05", "Cl106": "Ta79 2.38"}, "bader_charges_e": {"Ta79": 2.2, "C105": 0.27, "Cl106": -0.62, "sum over the atoms from the gas": -1.36}, "work_function_eV": 4.56, "dipole_e_Å": -0.91, "other_bonds_since_the_reactants": "Ta81–Cl108 and Ta89–Cl107 formed"}]}, "structures": {"about": "Positions in Å of the reacting groups and the atoms that hold them, with the vacuum along +z. The minima and saddles are r²SCAN+rVV10's. The slab is periodic in its plane, so two bonded atoms may be printed a cell apart.", "the path's start": "C66 9.61 8.74 10.48; Ta79 9.61 8.74 12.55; Ta81 8.73 13.10 12.54; Ta89 6.99 10.48 12.55; C92 11.79 9.17 12.72; C101 7.42 8.30 12.72; C102 9.17 10.92 12.72; C104 10.04 6.55 12.73; C105 8.53 9.95 17.61; Cl106 9.54 8.87 16.61; Cl107 7.13 10.47 16.65; Cl108 9.48 11.37 18.09; Cl109 7.99 9.10 19.06", "the path's end": "C66 9.61 8.74 10.49; Ta79 9.62 8.72 12.78; Ta81 8.74 13.13 12.64; Ta89 6.98 10.49 12.66; C92 11.81 9.17 12.68; C101 7.42 8.29 12.68; C102 9.18 10.92 12.70; C104 10.05 6.53 12.65; C105 8.79 11.34 15.77; Cl106 9.71 8.49 15.15; Cl107 6.96 10.61 15.21; Cl108 8.58 13.29 15.19; Cl109 8.65 11.42 17.51"}, "notes_on_the_results": {"doubts": ["The program warned of the electronic state or energy of the path's start (density in vacuum)."]}, "run_times": ["search for the step's paths with the learned potential PET-MAD and D3(BJ) (109 atoms): 1,785 s on 16 vCPUs (Intel Xeon).", "starts for a second search with the learned potential PET-MAD and D3(BJ) (109 atoms): 471 s on 8 vCPUs (AMD EPYC).", "searches for saddles and their ends with a learned potential, and not DFT (109 atoms): 23 s on one shared H100.", "single points on a second search's paths with the learned potential PET-MAD and D3(BJ) (109 atoms): 37 s on 4 vCPUs (Intel Xeon).", "r²SCAN+rVV10 relaxation, with the learned potential PET-MAD choosing the steps, 7 runs (104 to 109 atoms): 411 to 2,144 s each on 32 vCPUs (AMD EPYC 9755, Intel Xeon, Intel Xeon 6975P-C).", "r²SCAN+rVV10 single point, with a search for lower electronic states, 9 runs (104 to 109 atoms): 1,035 to 2,328 s each on 32 vCPUs (AMD EPYC 9755, Intel Xeon).", "r²SCAN+rVV10 relaxation of a molecule in the DFT code, with the learned potential PET-MAD choosing the steps (5 atoms): 13 s on 8 vCPUs (AMD EPYC).", "r²SCAN+rVV10 single point of a molecule in the DFT code, with a search for lower electronic states (5 atoms): 16 s on 8 vCPUs (AMD EPYC).", "r²SCAN+rVV10 search for saddles and their ends in the DFT code, with the learned potential PET-MAD choosing the steps (109 atoms): 19,437 s on 32 vCPUs (Intel Xeon).", "rev-vdW-DF2 single point, with a search for lower electronic states, 3 runs (104 to 109 atoms): 830 to 1,022 s each on 32 vCPUs (AMD EPYC 9755).", "RPBE single point, with a search for lower electronic states, 3 runs (104 to 109 atoms): 858 to 1,010 s each on 32 vCPUs (AMD EPYC 9755).", "rev-vdW-DF2 single point of a molecule in the DFT code, with a search for lower electronic states (5 atoms): 15 s on 8 vCPUs (AMD EPYC).", "RPBE single point of a molecule in the DFT code, with a search for lower electronic states (5 atoms): 16 s on 8 vCPUs (Intel Xeon).", "r²SCAN+rVV10 force constants by finite differences in the DFT code, 2 runs (104 to 109 atoms): 1,703 to 6,720 s each on 32 vCPUs (AMD EPYC, AMD EPYC 9755).", "r²SCAN+rVV10 force constants by finite differences in the DFT code (5 atoms): 65 s on 8 vCPUs (AMD EPYC)."]}